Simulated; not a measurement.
{"formula": "K2NpTe3", "space_group": "C2/m", "property": "refractive index and optical absorption", "method": {"name": "r²SCAN+rVV10 by independent particles, moved to HSE06's gap, without excitons, local fields, phonons or spin–orbit coupling", "program": "dft", "known_error": "We have no test on magnets, and in our tests on 54 other crystals with direct gaps over 1.2 eV, it missed the refractive index measured below the gap by 3% on average."}, "notes": ["In a magnet one shift for all transitions is crude, and those within an ion's own shell, which colour many such crystals, are missing. With Np, spin–orbit coupling could lower the edge by anything from almost nothing to about 1.2 eV, and no value from this spectrum is corrected for that. If p, d or f levels of Np and Te form a band edge, spin–orbit coupling mixes them, which can brighten a weak or forbidden transition, though not one that parity forbids. r²SCAN+rVV10 misplaces the f levels of Np, so the transitions from or to them are unreliable.", "Spin–orbit coupling, which is left out, splits a partly filled f shell, and may change the gap and this spectrum markedly.", "The onsets share the error of HSE06's gap. We have no test on such magnets, and in our tests on four magnetic dioxides of actinides HSE06 missed the measured gap by 0.3 eV on average.", "Coordinates of k are in the reciprocal axes of the conventional cell.", "The remaining notes are on the crystal's structure and ground state.", "A partly filled 5f shell has several states in r²SCAN, and a calculation can end in one that is up to 0.1 eV per atom above the lowest, with another gap and another ranking of the magnetic orders.", "The ground state's moments on neptunium are the spins alone, without the orbital moments that spin–orbit coupling brings. The real moments on neptunium, and their order, may be quite different, or they may vanish.", "With moments on an open 5f shell, the gap in r²SCAN+rVV10 was typically one to two thirds of HSE06's in our tests, both without spin–orbit coupling, which may narrow them.", "With spin–orbit coupling a gap in r²SCAN+rVV10 is usually too narrow, so it needn't be nearer the real one than the gap without.", "r²SCAN+rVV10 can choose the wrong magnetic order, or give one to a crystal that really has none."], "values": {"refractive_index_at_long_wavelengths": 2.51, "electronic_permittivity": 6.28, "refractive_index_at_589_nm": 3.16, "refractive_index_at_589_nm_by_polarisation": {"perpendicular to the ab plane": 2.57, "along b": 3.39, "along a": 3.46}, "birefringence_at_long_wavelengths": 0.219, "birefringence_at_589_nm": 0.887, "abbe_number": null, "onset_of_direct_absorption_at_1_per_μm_eV": 1.81, "onset_above_band_gap_eV": 0.07, "onset_of_direct_absorption_at_10_per_μm_eV": 2.01, "direct_absorption_at_589_nm_per_μm": 18, "efficiency_of_an_ideal_solar_cell_0.5_μm_thick_by_direct_absorption_percent": 25.7}, "structure": {"cell": {"a": 8.027, "b": 13.904, "c": 8.461, "beta": 108.58}, "sites": [["K", "2a", 0, 0, 0], ["K", "2d", 0, 0.5, 0.5], ["K", "4g", 0, 0.3464, 0], ["Np", "4h", 0, 0.168, 0.5], ["Te", "4i", 0.2055, 0, 0.7115], ["Te", "8j", 0.2428, 0.1837, 0.2833]], "relaxed_in": "r²SCAN+rVV10", "starting_structure": "a calculated one from the Alexandria database"}, "ground_state": {"method": "r²SCAN+rVV10", "program": "dft", "energy_above_hull_meV_per_atom": 0, "magnetic_order": "antiferromagnetic"}, "notes_on_the_results": {"notes": ["Every transition is moved up by 0.68 eV, which makes the least direct gap 1.80 eV, as in HSE06. The band gap in HSE06 is 1.75 eV, and without phonons nothing is absorbed between the two.", "The transition across r²SCAN+rVV10's least direct gap, at the zone-boundary point k = (0.5, 0.5, −0.5), is weak: its Kane energy 2|p|²/m is 0.01 eV, as a mean over polarisations. The first transition at that point whose mean Kane energy is 1 eV or more lies 1.78 eV higher.", "The polarisations' onsets lie close together: their spread, from where one reaches 1 per μm to where all do, is 0.04 eV.", "Up to 9 eV, the mean ε₂, smoothed by 0.1 eV, has peaks of 5.1 at 2.2 eV, 6.6 at 3.9 eV and 6.4 at 7.3 eV.", "Light of 589 nm lies above the direct gap, so the index there is the real part of a complex one, which we haven't tested and which can change fast with the wavelength. The mean index doesn't rise from 656 nm to 486, where it is 3.12 and 2.47, so it has no Abbe number.", "Sunlight (AM1.5G) offers 21.2 mA/cm² above the band gap of 1.75 eV, of which a film 500 nm thick on a mirror, with no reflection at its front, absorbs 19.3 by direct transitions. With only the radiative loss of a perfect absorber with that gap, a film's efficiency would be 25.7%."]}, "run_times": {"this_property": ["HSE06 single point with band energies (12 atoms, 3×3×3 k-mesh, bands at 7 k-points, spin-polarised): 21 min on 16 vCPUs (Intel Xeon).", "HSE06 single point with band energies (12 atoms, 3×3×3 k-mesh, bands at 7 k-points, spin-polarised): 23 min on 32 vCPUs (Intel Xeon).", "PBEsol+U single point, with its SCF unconverged (12 atoms, 8 k-points, spin-polarised): 2.3 min on 4 vCPUs (Intel Xeon).", "PBEsol+U single point, 2 runs (12 atoms, 8 k-points, spin-polarised): 89 s to 5.1 min each on 4 vCPUs (Intel Xeon).", "PBEsol+U search for the lowest filling of the orbitals (12 atoms, 8 k-points, spin-polarised, light settings): 5.8 min on 4 vCPUs (Intel Xeon).", "r²SCAN+rVV10 single point with independent-particle optics, 2 runs (12 atoms, 100 k-points, spin-polarised): 5.8 min (1 k-point for the optics, 45 empty bands) and 34 min (100 empty bands, k·p interpolation between the k-points) on 16 vCPUs (Intel Xeon).", "Together these used 29 vCPU-hours."]}}